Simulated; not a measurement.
{"formula": "LaRu2As2", "space_group": "I4/mmm", "property": "phonon spectrum", "method": {"name": "harmonic phonons by finite displacements in r²SCAN", "program": "The DFT code for the forces and phonopy 4.13 for the interpolation, with our own scripts for the force constants and sums", "known_error": "In our tests on crystals that r²SCAN makes metals without moments, the entropy at 298 K was typically 2% from the measured one and at worst 13% too low (13 crystals), the highest optical frequency at Γ, without any longitudinal shift, typically 4% and at worst 14% (14), and the zone's boundary wasn't tested."}, "notes": ["The force constants are from frozen waves at 10 distinct wavevectors, on a superlattice that is at least 11 Å across.", "The electrons are smeared by 0.15 eV, which weakens any anomaly that comes from the Fermi surface.", "The sums over the modes are given whether or not the crystal survives to each temperature, and leave out anharmonicity, thermal expansion and the electrons' part.", "The k-points can move a metal's low modes far: in our tests a denser mesh raised one by half in one metal, and made a large imaginary one real in another.", "An instability that the Fermi surface causes between the calculated wavevectors could be missed, as could a weak one to a uniform strain.", "The Debye temperature is that of a Debye spectrum with the same mean frequency, and can lie far from the usual one, which rests on the sound waves.", "The dispersion's lines are in the reciprocal axes of the conventional cell, and run from Γ up to the wave that doubles the primitive cell. A point with * is interpolated, which is least sure for the lowest branches, and can make a real mode imaginary.", "Wavevectors q are in the reciprocal axes of the conventional cell."], "structure": {"cell": {"a": 4.175, "c": 10.941}, "sites": [["La", "2a", 0, 0, 0], ["Ru", "4d", 0, 0.5, 0.25], ["As", "4e", 0, 0, 0.362]], "relaxed_in": "r²SCAN", "starting_structure": "a calculated one from the Materials Project"}, "values": {"has_imaginary_modes": false, "highest_frequency_cm-1": 281, "optical_frequencies_at_gamma_cm-1": [89, 89, 106, 144, 144, 144, 230, 245, 246, 246, 277, 277], "frequencies_at_zone_boundary_cm-1": {"q = (1/2, 0, 1/2)": [34, 74, 83, 83, 108, 114, 121, 172, 180, 234, 235, 252, 257, 259, 260], "q = (1/2, 1/2, 0)": [36, 50, 78, 95, 96, 125, 141, 168, 171, 241, 242, 242, 244, 267, 281], "q = (0, 0, 1)": [45, 45, 70, 78, 78, 87, 147, 147, 153, 222, 242, 242, 254, 277, 277]}, "dispersion_cm-1": {"(ζ, 0, 0)": {"ζ = 0": [0, 0, 0, 89, 89, 106, 144, 144, 144, 230, 245, 246, 246, 277, 277], "ζ = 1/4*": [29, 57, 85, 92, 95, 99, 135, 149, 163, 231, 234, 250, 255, 267, 271], "ζ = 1/2": [32, 64, 84, 85, 111, 113, 122, 168, 182, 233, 238, 251, 258, 259, 260], "ζ = 3/4*": [46, 61, 73, 82, 88, 100, 140, 153, 171, 215, 244, 246, 249, 270, 273], "ζ = 1": [45, 45, 70, 78, 78, 87, 147, 147, 153, 222, 242, 242, 254, 277, 277]}, "(ζ, ζ, 0)": {"ζ = 0": [0, 0, 0, 89, 89, 106, 144, 144, 144, 230, 245, 246, 246, 277, 277], "ζ = 1/8*": [25, 38, 71, 86, 99, 99, 140, 144, 153, 230, 238, 246, 254, 269, 276], "ζ = 1/4": [34, 56, 83, 90, 97, 130, 138, 143, 174, 231, 232, 246, 250, 269, 273], "ζ = 3/8*": [31, 51, 85, 92, 97, 128, 142, 159, 180, 238, 238, 238, 244, 269, 279], "ζ = 1/2": [36, 50, 78, 95, 96, 125, 141, 168, 171, 241, 242, 242, 244, 267, 281]}, "(0, 0, ζ)": {"ζ = 0": [0, 0, 0, 89, 89, 106, 144, 144, 144, 230, 245, 246, 246, 277, 277], "ζ = 1/4*": [18, 18, 25, 88, 88, 103, 144, 144, 145, 227, 245, 245, 247, 277, 277], "ζ = 1/2": [32, 32, 47, 84, 84, 97, 145, 145, 148, 223, 243, 243, 250, 277, 277], "ζ = 3/4*": [42, 42, 64, 80, 80, 90, 146, 146, 151, 222, 242, 242, 253, 277, 277], "ζ = 1": [45, 45, 70, 78, 78, 87, 147, 147, 153, 222, 242, 242, 254, 277, 277]}}, "density_of_states": {"bin_width_cm-1": 20, "percent_of_modes": [0, 6, 6, 5, 16, 4, 5, 9, 8, 1, 1, 10, 16, 12, 1]}, "mean_frequency_cm-1": 162, "mean_frequency_by_element_cm-1": {"La": 89, "Ru": 170, "As": 192}, "debye_temperature_of_the_mean_frequency_K": 312, "widest_gap_cm-1": 31, "branch_groups": [{"branches": 9, "range_cm-1": [0, 184], "kinetic_energy_percent": {"Ru": 40, "La": 33, "As": 27}}, {"branches": 6, "range_cm-1": [215, 281], "kinetic_energy_percent": {"As": 60, "Ru": 40}}], "zero_point_energy_meV_per_atom": 30.2, "vibrational_free_energy_meV_per_atom": {"50 K": 29, "100 K": 24, "200 K": 3, "298 K": -29, "600 K": -170, "1000 K": -417}, "vibrational_entropy_J_per_K_mol_atoms": {"50 K": 5.1, "100 K": 13.4, "200 K": 26.8, "298 K": 35.9, "600 K": 52.7, "1000 K": 65.4}, "isochoric_heat_capacity_J_per_K_mol_atoms": {"50 K": 8.2, "100 K": 16.0, "200 K": 21.9, "298 K": 23.4, "600 K": 24.6, "1000 K": 24.8}, "isochoric_specific_heat_at_298_K_J_per_g_K": 0.239, "mean_on_site_force_constant_N_per_m": {"La": 68, "Ru": 213, "As": 186}, "rms_displacement_along_one_axis_at_298_K_Å": {"La": 0.091, "Ru": 0.105, "As": 0.098}, "rms_displacement_along_one_axis_at_0_K_Å": {"La": 0.038, "Ru": 0.039, "As": 0.041}, "rms_displacement_by_axis_at_298_K_Å": {"La": {"c": 0.097, "perpendicular to c": 0.088}, "Ru": {"c": 0.156, "perpendicular to c": 0.065}, "As": {"c": 0.105, "perpendicular to c": 0.095}}}, "ground_state": {"method": "r²SCAN", "program": "dft", "energy_above_hull_meV_per_atom": 8, "magnetic_order": "none"}, "notes_on_the_results": {"notes": ["The zone's boundary is listed only where a wave doubles the cell. The softest mode there has 63% of its kinetic energy on Ru and 31% on As. Ru moves furthest."]}, "run_times": {"this_property": ["r²SCAN single point (5 atoms, 1,152 k-points): 12 s on 4 vCPUs (AMD EPYC).", "r²SCAN single point, 35 runs: from 15 s (5 atoms, 1,152 k-points) to 2.3 min (20 atoms, 288 k-points) on 16 vCPUs, summing to 40 min.", "phonopy, phonon spectrum and thermal properties from given force constants (5 atoms): 2 s on 4 vCPUs (AMD EPYC).", "phonopy, phonon density of states from given force constants (5 atoms): 2 s on 4 vCPUs (AMD EPYC).", "phonopy, phonon dispersion from given force constants (5 atoms): 2 s on 4 vCPUs (AMD EPYC).", "Together these used 11 vCPU-hours."]}}